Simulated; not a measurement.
{"formula": "LiInTe2", "space_group": "I-42d", "property": "relaxed structure and ground state", "method": {"name": "r²SCAN", "program": "ABINIT 10.8.3", "in_general": "The crystal is relaxed with density functional theory in ABINIT, a plane-wave PAW code, using r²SCAN, a meta-GGA functional, with spin. DFT starts from a learned potential's guess (PET-MAD or PET-OMat) where that lies near the starting structure, and from the starting structure too where the guess goes far. A few collinear magnetic orders are tried wherever a moment survives, and the relaxation keeps the starting symmetry unless such an order lowers it. All this is at 0 K, for perfectly ordered crystals, without zero-point energy, spin–orbit coupling, a Hubbard U or long-range dispersion forces. ABINIT's PAW files are the JTH set, which was made with PBE.", "caveats": ["Spin–orbit coupling, which is left out, may narrow this gap. In our tests on 257 tellurides, pooled over methods from PBE and r²SCAN to hybrids and G₀W₀, it took 0.2 eV off the gap in the median, and up to 0.6."]}, "structure": {"cell": {"a": 6.524, "c": 12.674}, "sites": [["Li", "4a", 0, 0, 0], ["In", "4b", 0, 0, 0.5], ["Te", "8d", 0.247, 0.25, 0.125]], "relaxed_in": "r²SCAN", "starting_structure": "a calculated one from the Materials Project", "before_relaxation": {"space_group": "I-42d", "cell": {"a": 6.487, "c": 12.648}, "sites": [["Li", "4a", 0, 0, 0], ["In", "4b", 0, 0, 0.5], ["Te", "8d", 0.2435, 0.25, 0.125]]}}, "values": {"volume_Å3_per_atom": 33.72, "density_g_per_cm3": 4.64, "formation_energy_eV_per_atom": -0.784, "band_gap_eV": 1.88, "least_direct_gap_eV": 1.88, "magnetic_order": "none"}, "notes_on_the_results": {"notes": ["Relaxed LiInTe₂: space group I-42d, 8 atoms in the primitive cell, 33.72 Å³ per atom, 4.64 g/cm³", "Neighbours: Li has 4 Te at 2.79 Å [LiTe₄ tetrahedron]. In has 4 Te at 2.81 Å [InTe₄ tetrahedron]. Te has 2 Li at 2.79 Å and 2 In at 2.81 Å.", "Formation energy: −0.784 eV per atom, from bcc Li (space group Im-3m), fcc In (space group Fm-3m) and trigonal Te (space group P3_121).", "Magnetism: no moments survive from a start with parallel spins.", "Band gap (r²SCAN): 1.88 eV, direct, at Γ. Spin–orbit coupling, which is left out, may narrow this gap. In our tests on 257 tellurides, pooled over methods from PBE and r²SCAN to hybrids and G₀W₀, it took 0.2 eV off the gap in the median, and up to 0.6."]}, "run_times": {"this_calculation": ["ABINIT, r²SCAN single point, 2 runs (8 atoms): 2.2 min (75 k-points) and 2.9 min (16 k-points, spin-polarised, light settings) on 16 vCPUs (Intel Xeon).", "The learned potential PET-OMat, finite-difference Hessian to precondition DFT's relaxation (8 atoms): 16 s on 4 vCPUs (Intel Xeon).", "ABINIT, r²SCAN relaxation (8 atoms, 16 k-points, 3 steps): 4.1 min on 16 vCPUs (Intel Xeon).", "ABINIT, r²SCAN single point with band energies (8 atoms, 32 k-points, bands at 42 k-points): 2.3 min on 16 vCPUs (Intel Xeon).", "Together these used 3.1 vCPU-hours."]}}